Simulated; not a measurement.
{"formula": "C5H9NO6S", "space_group": "P-1", "property": "spin–orbit splittings at the band edges", "method": {"name": "r²SCAN with spin–orbit coupling", "program": "dft", "known_error": "In our tests on 11 semiconductors with no atom heavier than tellurium, r²SCAN's split-off energies were typically 5% under the measured ones (in Carrier and Wei, arXiv:cond-mat/0403409), while its gaps are usually too narrow, and its spin splittings have had only one test against measurement (Sakano et al., arXiv:1205.3005)."}, "notes": ["The bands, and so the gap, were made self-consistent with spin–orbit coupling, with no atom moved.", "The crystal has an inversion, which with time reversal keeps every level twofold, so no band's spins are split.", "Coordinates of k are in the reciprocal axes of the conventional cell.", "The remaining notes are on the crystal's structure and ground state.", "In a crystal of molecules, the gap in r²SCAN+rVV10 was typically 35 to 45% narrower than by G₀W₀ in our tests."], "values": {"r²SCAN_gap_without_the_coupling_eV": 3.41, "r²SCAN_gap_with_the_coupling_eV": 3.41, "valence_top_at": "zone-boundary point k = (−0.5, 0.5, 0.5)", "conduction_bottom_at": "zone-boundary point k = (0, 0.5, 0)", "valence_spin_splitting_meV": 0, "valence_spin_splitting_coefficient_α_eV_Å": 0, "conduction_spin_splitting_meV": 0, "conduction_spin_splitting_coefficient_α_eV_Å": 0}, "structure": {"cell": {"a": 5.619, "b": 8.603, "c": 9.622, "alpha": 111.12, "beta": 102.12, "gamma": 98.88}, "sites": [["C", "2i", 0.083, 0.199, 0.1036], ["C", "2i", 0.1448, 0.7972, 0.8302], ["C", "2i", 0.2911, 0.1764, 0.5742], ["C", "2i", 0.4124, 0.2207, 0.7446], ["C", "2i", 0.3903, 0.608, 0.1714], ["H", "2i", 0.1244, 0.2679, 0.4392], ["H", "2i", 0.242, 0.595, 0.384], ["H", "2i", 0.2611, 0.2259, 0.8007], ["H", "2i", 0.311, 0.587, 0.0504], ["H", "2i", 0.3506, 0.9446, 0.3039], ["H", "2i", 0.3773, 0.9649, 0.7118], ["H", "2i", 0.4354, 0.2089, 0.1531], ["H", "2i", 0.3981, 0.8922, 0.126], ["H", "2i", 0.4782, 0.5041, 0.1738], ["O", "2i", 0.0585, 0.1735, 0.9678], ["O", "2i", 0.119, 0.7875, 0.6949], ["O", "2i", 0.2428, 0.3094, 0.5486], ["O", "2i", 0.2421, 0.03, 0.476], ["O", "2i", 0.2936, 0.219, 0.2055], ["O", "2i", 0.3498, 0.8113, 0.9229], ["N", "2i", 0.4816, 0.9226, 0.2429], ["S", "2i", 0.1232, 0.5993, 0.249]], "relaxed_in": "r²SCAN+rVV10", "starting_structure": "a measured one from the Crystallography Open Database"}, "ground_state": {"method": "r²SCAN+rVV10", "program": "dft", "energy_above_hull_meV_per_atom": 127, "magnetic_order": "none"}, "notes_on_the_results": {"notes": ["Without the coupling, neither edge is a threefold level that lies clear of the other bands, so no split-off energy is given.", "The remaining notes are on the crystal's structure and ground state.", "Its volume ends 7% smaller than in the measured structure from which it began. The calculation leaves out thermal and zero-point expansion."]}, "run_times": {"this_property": ["r²SCAN single point, 2 runs (44 atoms): 7 s (36 k-points) and 10 s (112 k-points) on 16 vCPUs (AMD EPYC).", "r²SCAN single point with band energies, 3 runs (44 atoms, 36 k-points): from 12 s (bands at 17 k-points) to 23 s (bands at 117 k-points) on 16 vCPUs (AMD EPYC), summing to 48 s.", "r²SCAN+SOC single point with band energies (44 atoms, 36 k-points, with a search for the band edges over many further k-points): 33 s on 16 vCPUs (AMD EPYC).", "Together these used 26 vCPU-minutes."]}}